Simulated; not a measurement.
{"formula": "La12ZrCo7", "space_group": "R-3", "property": "electric field gradients and quadrupole couplings", "method": {"name": "r²SCAN", "program": "dft", "known_error": "In our tests on 74 crystals, none a known magnet or with a U, 83 quadrupole couplings lay typically 10% from the measured ones, but small ones can be far off, and in four salts with nearly degenerate d orbitals Fe's Mössbauer splittings were mostly 1.6 to 3 times too large."}, "notes": ["The gradients are for atoms at rest. Vzz is the tensor's principal value of largest size. A coupling is the size of eQVzz/h, for the isotope's tabulated quadrupole moment Q (Stone, IAEA, INDC(NDS)-0833, 2021). A site's number counts its element's sites in the structure's order.", "The gradients are those of the magnetic state, whose order, uneven filling of the orbitals or slight distortion can give a site a gradient or an asymmetry that the structure's symmetry forbids. Where it makes a site's atoms differ, the largest is given. An NQR line leaves out the hyperfine field of that order, which would split it.", "The remaining notes are on the crystal's structure and ground state.", "r²SCAN puts the magnetic metals Cr, Fe and Co too low in energy beside many of their compounds, so one that has been made can seem unstable, most of all where that element is among its competing phases."], "caution": "Some of these results are doubtful; see the notes after them.", "structure": {"cell": {"a": 14.669, "c": 8.999}, "sites": [["La", "18f", -0.0037, 0.4284, 0.3375], ["La", "18f", 0.0465, 0.1645, 0.2958], ["Zr", "3a", 0, 0, 0], ["Co", "3b", 0, 0, 0.5], ["Co", "18f", 0.0464, 0.1824, 0.9028]], "relaxed_in": "r²SCAN", "starting_structure": "a calculated one from the Alexandria database"}, "values": {"sites": {"La1": {"Vzz_1e21_V_per_m2": 4.55, "asymmetry": 0.63, "isotope": "139La", "quadrupole_coupling_size_MHz": 22.7, "highest_NQR_line_MHz": 4.66}, "La2": {"Vzz_1e21_V_per_m2": -4.98, "asymmetry": 0.58, "isotope": "139La", "quadrupole_coupling_size_MHz": 24.8, "highest_NQR_line_MHz": 5.13}, "Zr": {"Vzz_1e21_V_per_m2": 8.1, "asymmetry": 0.0, "isotope": "91Zr", "quadrupole_coupling_size_MHz": 34.5, "highest_NQR_line_MHz": 10.3}, "Co1": {"Vzz_1e21_V_per_m2": 3.48, "asymmetry": 0.0, "Vzz_axis": "along c", "isotope": "59Co", "quadrupole_coupling_size_MHz": 35.3, "highest_NQR_line_MHz": 7.57}, "Co2": {"Vzz_1e21_V_per_m2": -3.59, "asymmetry": 0.69, "Vzz_axis": "at 55° to its shortest bond (to Zr)", "isotope": "59Co", "quadrupole_coupling_size_MHz": 36.5, "highest_NQR_line_MHz": 7.43}}}, "ground_state": {"method": "r²SCAN", "program": "dft", "energy_above_hull_meV_per_atom": 117, "magnetic_order": "antiferromagnetic"}, "notes_on_the_results": {"notes": ["By Löwdin's projections, Co1's d orbitals hold 7.99 electrons, and dxy + dx²−y² − (dxz + dyz)/2 − dz² is +0.06, with z along the axis of Vzz; Co2's d orbitals hold 7.97 electrons, and dxy + dx²−y² − (dxz + dyz)/2 − dz² is −0.02, with z along the axis of Vzz. These counts move charge from anions to cations, so they compare only between sites with like neighbours, and to about 0.03 electron. A positive imbalance makes Vzz more positive, but uneven p orbitals, which aren't counted, often outweigh it.", "At La1, La2 and Zr, a coarser mesh of k-points may change the gradient by up to a quarter, or by 0.04 × 10²¹ V/m² where it is small.", "The remaining notes are on the crystal's structure and ground state.", "DFT often gives a metal weak moments that the real one lacks, so this one's may not be real."]}, "run_times": {"this_property": ["r²SCAN single point with electric field gradients, with its SCF unconverged (40 atoms, 108 k-points, spin-polarised): 7.1 min on 16 vCPUs (AMD EPYC).", "r²SCAN single point with electric field gradients (40 atoms, 108 k-points, spin-polarised): 23 min on 32 vCPUs (Intel Xeon).", "r²SCAN single point with electric field gradients (40 atoms, 54 k-points, spin-polarised): 39 min on 16 vCPUs (Intel Xeon).", "r²SCAN single point, with its SCF unconverged (40 atoms, 100 k-points, spin-polarised): 6.1 min on 16 vCPUs (AMD EPYC).", "r²SCAN single point (40 atoms, 100 k-points, spin-polarised): 18 min on 32 vCPUs (AMD EPYC).", "Together these used 36 vCPU-hours."]}}